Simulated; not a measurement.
{"film": "amorphous In–Zn oxide (In:Zn = 1:3)", "defect": "one H in an oxygen vacancy", "series": "Single H atoms in oxygen vacancies in amorphous In–Zn oxide (In:Zn = 1:3), from site to site", "method": "Plane-wave PAW DFT in our DFT code, at the one k-point (¼, ¼, ¼) and at the film's own fixed lattice. r²SCAN found the structures, with the middle of a smooth cutoff at 330 eV in the searches and then at 540 eV. HSE06, DD-PBE0 and HISS are single points at those structures, at 510 eV. DD-PBE0 has 1/ε∞ = 0.252 of exact exchange, by the film's calculated ε∞, and HISS is a double range-separated hybrid. An even number of electrons was relaxed without spin, and then tested for a lower magnetic state in r²SCAN, but in the hybrids only at saddles with a narrow gap. \"HSE06, relaxed\" is no single point, but has each structure converged again in HSE06. At each charge DFT relaxed starting structures about the site, and for a full shell that stayed there a learned potential proposed more. The lowest form at the site was taken, which needn't be the lowest in the cell. Where hops were searched, it then settled, step by step, into any lower minimum that it reaches with its electrons kept, either over less than 0.2 eV or, if that minimum is no hop away, by a way no higher than its lowest hop. Values are for the settled form unless they say otherwise. Only forms with the H on metal were searched, and a hydroxyl beside trapped electrons may lie lower. Further electrons count as the defect's if a metal within 4.2 Å of the H has a good share of them, so their trap may be a new bond beside it. Some starts at −1 moved metals or an O by 1 to 3 Å to make room for one, and how fast such a form arises is unknown. The learned potential followed up only the first round of those starts, and only where that gave a new or lower form. A formation energy has the Fermi level at the conduction edge, counts O from ½O₂ and H from ½H₂ at rest, and has Kumagai and Oba's correction for a charge's images. A level (q/q′) is the Fermi level at which those charges tie. Levels are counted from the same method's conduction edge in the perfect cell, with its atoms at rest, so a negative one is in the gap and a positive one in the band. That edge is at Γ, from a 2×2×2 mesh. Electrons that spread over more than a quarter of the atoms are the band's, and give no value. Atoms' shares and charges, lengths and harmonic wavenumbers are r²SCAN's. A free energy adds the ideal gas and three modes for each atom that comes or goes, and no other change in the film's vibrations or edges. To see whether the glass itself had relaxed, each full shell's form was undone, with any missing O put back in the best of up to 25 holes. A form one hop away wasn't, and may include such a gain. It's the end of one of the lowest few hops, and others may end lower. In, Ga and Zn count as bonded to O within 2.65, 2.35 and 2.5 Å, and to H within 2.45, 2.2 and 2.25. A bond to O is broken or made if it passes that by 0.15 Å on both sides. Coordinates are in Å from the O, the vacant site, the H or the middle of two H.", "film's_making": "The film is modelled by 7 cubic, periodic and stoichiometric cells of 153 atoms, with no surface and no hydrogen of their own. A learned potential cooled each from a melt, at 30 K/ps from 1,900 to 700 K, at no pressure. Most compositions were cooled more slowly, but those like this one then tend to crystallise. 3 more of this film's cells were dropped for beginning to crystallise. r²SCAN relaxed the cells to zero pressure, though a cube keeps a shear stress of about 1 GPa, and aged them: it put a vacancy (neutral, and +2) or a proton at each O, or a hydride beside each metal atom, relaxed, undid that and relaxed again, and kept any form that was over 0.04 eV lower with no O–O or metal–metal bond. A wider search can still find lower ones. A sputtered or ALD film isn't made so, and its structure may differ.", "known_errors": "At 34 sites r²SCAN's search was repeated with twice the effort and another seed. Of their 60 forms, 49 kept their energy within 0.05 eV. Seven came out lower, by up to 0.4 eV (about 30% of r²SCAN's gap), and four higher, by up to 0.75. Forms in five compositions were relaxed again in cells eight times as large, in r²SCAN at the lower cutoff and with no new search. Some bare vacancies then gave their electrons to the band, and fell by 0.4 to 1.5 eV (30% of r²SCAN's gap or more), so the small cell can hold forms that a film wouldn't. They were all three neutral ones whose filled level lay within 0.3 eV of the conduction edge, three of 13 from there to 0.7, and seven of nine at +1 within 0.6, but none of 13 deeper forms. With electrons kept at the defect, 39 levels moved by 0.05 eV (root mean square; 4% of that gap), and 81 formation energies by 0.06, but 20 others, in which more than five atoms move over 0.5 Å, by 0.18 (15%). At the same structures, 16 r²SCAN levels differed in VASP by 0.04 eV, and 40 formation energies by 0.07 (root mean squares; 3 and 5% of the gap). From each method's conduction edge, 29 levels lay on average 0.57 eV higher in r²SCAN than in the RPA with G₀W₀'s edge, and 0.40 higher in HSE06 (19 and 14% of G₀W₀'s gap). DD-PBE0's and HISS's differed from the RPA's by 2 and 5% of it (root mean squares), though their gaps are 17% wider. Those tests were made before starts that rearrange the film were added at −1. With about twice the starts, that form's energy then stayed within 0.05 eV at 11 of 16 sites, fell at two, by up to 0.7 eV (about half of r²SCAN's gap), and rose at three, by up to 0.5. In cells eight times as large, 20 forms with two electrons trapped beside one H were relaxed again too. Five of the nine whose filled level lay over r²SCAN's conduction edge or within 0.3 eV of it gave them to the band, but none of 11 deeper ones. With their electrons kept, their levels moved by 0.05 eV (root mean square; 3% of r²SCAN's gap). ", "lab_check": "We found no measured thermodynamic level or formation energy of this defect in an amorphous film, so those and their trends with composition are unchecked. In crystalline ZnO, r²SCAN makes H on an O site a shallow donor, as is observed. Five of hydrogen's harmonic wavenumbers in crystalline ZnO and In₂O₃ were 5.3% from measured ones in r²SCAN (root mean square, with the stretches' anharmonicity taken out), which just misses our bar of 5%. This defect's two were 8% low and 5% high. HSE06's gap of amorphous InGaZnO₄ is 21% under measured ones, and DD-PBE0's and HISS's are 8 to 9% over.", "cell": {"atoms": "In18 Zn54 O81", "side_Å": 12.4, "film's_density_g/cm³": 6.03}, "site": "cell 5, site 112 (InZn3), an O that was chosen at random, apart from its cell's others", "that_O_in_the_perfect_film": {"its_metals_(and_how_many_O_each_has)": "Zn at 1.88 Å (4 O), Zn at 2.02 Å (5 O), Zn at 2.14 Å (4 O), In at 2.14 Å (6 O)", "Bader_charge_e": -1.28, "electron's_potential_energy_over_the_mean_at_O_eV": 0.07, "atoms_within_3.5_Å_xyz": "O 0.00 0.00 0.00; Zn 0.02 1.10 -1.52; Zn 0.67 -1.89 -0.28; Zn 0.80 1.62 1.13; In -1.55 -0.50 1.39; O -0.10 -2.14 1.70; O -0.64 1.24 2.42; O 2.61 1.16 0.75; O 2.64 -1.36 -0.52; O -2.79 1.09 0.73; O -0.54 -2.41 -1.85; O -0.78 2.89 -1.06; O -1.66 0.91 -2.59; Zn 2.80 -0.62 1.51; Zn 2.97 0.53 -1.19; Zn -1.37 -1.00 -2.83; O 1.69 1.91 -2.13"}, "cell's_gap_eV": {"r²SCAN": 1.01, "HSE06": 2.14, "DD-PBE0": 2.84, "HISS": 3.02, "HSE06, relaxed": 2.17}, "calculated_static_permittivity_in_the_correction": 13.3, "charges": [{"charge": "+1", "starting_structures": "28", "hydrogen_is": "H on metal", "hydrogen": [{"nearest_O_Å": 2.664, "its_metals": "Zn at 1.61 Å (3 O), Zn at 2.04 Å (4 O), In at 2.31 Å (5 O)", "Bader_charge_e": -0.44}], "from_the_chosen_site_Å": 0.18, "film's_change": {"furthest_move": "O by 0.76 Å", "move_over_0.5_Å": "1 O and 1 Zn", "bonds_broken": "1 Zn–O"}, "atoms_within_3.5_Å_xyz": "H 0.00 0.00 0.00; Zn 0.03 1.18 -1.09; Zn 0.65 -1.93 -0.15; In -1.65 -0.47 1.55; Zn 0.89 1.93 1.49; O -0.12 -2.00 1.75; O 2.49 -1.23 -0.39; O -0.65 1.27 2.44; O -1.46 0.89 -2.36; O 2.51 1.25 0.89; O -0.55 -2.38 -1.66; O -2.72 1.06 0.66; Zn -1.31 -0.99 -2.71; Zn 2.92 0.63 -1.07; O 1.61 1.97 -1.96; O -0.86 2.97 -0.90; Zn 2.73 -0.55 1.63", "H's_wavenumbers_cm⁻¹": [1551, 707, 568], "formation_energy_eV": {"r²SCAN": 2.6, "HSE06": 2.71, "DD-PBE0": 3.02, "HISS": 3.31, "HSE06, relaxed": 2.71}, "of_which_the_images'_correction_in_r²SCAN_eV": 0.11, "a_lower_form_one_hop_away": {"hop": "H moves among the metals", "barrier_in_r²SCAN_eV": 1.95, "formation_energy_eV": {"r²SCAN": 2.15, "HSE06": 2.38, "DD-PBE0": 2.69, "HISS": 3.04, "HSE06, relaxed": 2.41}}, "to_add_for_a_free_energy_eV": {"for its O, against 0.2 bar of O₂": {"100 °C": -0.39}, "for its H, against 0.05 bar of H₂": {"100 °C": 0.29}, "note": "Those two gases can't be in equilibrium together. In H₂, water sets a far lower potential for O, which wasn't calculated."}}, {"charge": "0", "starting_structures": "9, of which 8 gave electrons to the conduction band", "hydrogen_is": "H on metal", "hydrogen": [{"nearest_O_Å": 2.826, "its_metals": "Zn at 1.63 Å (3 O), Zn at 2.02 Å (4 O), In at 2.25 Å (4 O)", "Bader_charge_e": -0.45}], "trapped_electrons": {"of_the_highest_filled_level": "In with 4 O has 18% (and gains 0.30 e), Zn with 3 O has 17% (and gains 0.25 e)", "closest_of_those_metals": "In–Zn at 2.78 Å, against 3.13 in the perfect film"}, "from_the_chosen_site_Å": 0.52, "film's_change": {"furthest_move": "O by 1.89 Å", "move_over_0.5_Å": "5 O and 1 Zn", "bonds_broken": "3 In–O and 2 Zn–O", "bonds_made": "1 In–O and 3 Zn–O"}, "trapped_electrons'_Kohn–Sham_level_eV": {"r²SCAN": -0.04, "HSE06": -0.63, "DD-PBE0": -1.3, "HISS": -1.21, "HSE06, relaxed": -0.64}, "formation_energy_eV": {"r²SCAN": 5.35, "HSE06": 5.34, "DD-PBE0": 5.35, "HISS": 5.71, "HSE06, relaxed": 5.34}}, {"charge": "−1", "starting_structures": "101, of which 78 gave electrons to the conduction band and 5 trapped their charge elsewhere in the film", "hydrogen_is": "H on metal", "hydrogen": [{"nearest_O_Å": 2.584, "its_metals": "Zn at 1.56 Å (3 O), Zn at 1.83 Å (3 O)", "Bader_charge_e": -0.42}], "trapped_electrons": {"of_the_highest_filled_level": "In with 3 O has 30% (and gains 0.97 e)"}, "from_the_chosen_site_Å": 0.59, "film's_change": {"furthest_move": "O by 1.13 Å", "move_over_0.5_Å": "3 O and 1 Zn", "bonds_broken": "2 In–O and 1 Zn–O", "bonds_made": "1 Zn–O"}, "atoms_within_3.5_Å_xyz": "H 0.00 0.00 0.00; Zn -0.23 0.83 -1.30; Zn 0.58 1.30 1.15; In -1.89 -0.99 1.36; O 2.36 0.72 0.77; O -0.94 0.83 2.33; Zn 0.45 -2.70 -0.34; O 2.15 -1.74 -0.59; Zn 2.64 0.13 -1.22; O 1.39 1.52 -2.18; O -1.68 0.32 -2.49; Zn 2.46 -1.13 1.42; O -2.98 0.63 0.47; O -1.18 2.61 -1.26", "H's_wavenumbers_cm⁻¹": [1718, 849, 655], "trapped_electrons'_Kohn–Sham_level_eV": {"r²SCAN": 0.15, "HSE06": -0.38, "DD-PBE0": -1.05, "HISS": -0.84, "HSE06, relaxed": -0.46}, "formation_energy_eV": {"r²SCAN": 4.82, "HSE06": 4.47, "DD-PBE0": 4.16, "HISS": 4.46, "HSE06, relaxed": 4.42}, "of_which_the_images'_correction_in_r²SCAN_eV": 0.08, "to_add_for_a_free_energy_eV": {"for its O, against 0.2 bar of O₂": {"100 °C": -0.39}, "for its H, against 0.05 bar of H₂": {"100 °C": 0.32}, "note": "Those two gases can't be in equilibrium together. In H₂, water sets a far lower potential for O, which wasn't calculated."}}], "level_(+1/−1)_from_the_conduction_edge_eV": {"r²SCAN": 1.11, "HSE06": 0.88, "DD-PBE0": 0.57, "HISS": 0.58, "HSE06, relaxed": 0.86}, "that_level_with_the_lower_forms_one_hop_away_eV": {"r²SCAN": 1.34, "HSE06": 1.04, "DD-PBE0": 0.74, "HISS": 0.71, "HSE06, relaxed": 1.01}, "stable_charge_at_the_conduction_edge,_before_any_hop": {"r²SCAN": "+1", "HSE06": "+1", "DD-PBE0": "+1", "HISS": "+1", "HSE06, relaxed": "+1"}, "those_methods_agree_on_it": true, "notes": ["At charge 0, in r²SCAN, the highest filled level lies over the conduction edge or within 0.6 eV of it, so in a larger cell the band may take its electrons.", "At charge 0, the form given is a separate and much higher structure, and not the lowest charge's form with one electron fewer, so no level is taken from it.", "At charge −1, in r²SCAN, the highest filled level lies over the conduction edge or within 0.3 eV of it, so in a larger cell the band may take its electrons."], "note_on_the_runs": "A run of rough relaxations has up to four, with the time of all and the steps of the longest.", "run_times": ["rough r²SCAN relaxations of a search, in our DFT code, 14 runs (153 atoms): 45 to 328 s each on 8 vCPUs (AMD EPYC).", "relaxations with a learned potential, and not DFT (153 atoms): 5 s on one shared H100.", "rough r²SCAN relaxations of a search, in our DFT code, 47 runs (153 atoms): 73 to 1,764 s each on 4 vCPUs (AMD EPYC, AMD EPYC 9755, Intel Xeon).", "r²SCAN relaxation and single point, in our DFT code, 7 runs (153 atoms): 135 to 812 s each on 8 vCPUs (AMD EPYC, AMD EPYC 9755).", "single points in HSE06, DD-PBE0, HISS, with the search for lower states, in our DFT code, 3 runs (153 atoms): 38 to 130 s each on one H100.", "HSE06 relaxation and single point, in our DFT code, 3 runs (153 atoms): 24 to 70 s each on one H100.", "single points in HSE06, DD-PBE0, HISS, with the search for lower states, in our DFT code, 2 runs (153 atoms): 35 to 40 s each on one H200.", "HSE06 relaxation and single point, in our DFT code, 2 runs (153 atoms): 17 to 26 s each on one H200.", "r²SCAN force constants by finite differences, in our DFT code, 3 runs (153 atoms): 226 to 307 s each on 8 vCPUs (AMD EPYC, AMD EPYC 9755).", "the molecule O₂ in each method, in our DFT code (2 atoms): 72 s on one H200.", "the molecule H₂ in each method, in our DFT code (2 atoms): 55 s on one H200.", "single points in r²SCAN, HSE06, DD-PBE0, HISS, with the search for lower states, in our DFT code (153 atoms): 93 s on one H200.", "single points in HSE06, with the search for lower states, in our DFT code (153 atoms): 32 s on one H200."]}